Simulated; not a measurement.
{"material": "amorphous Al₀.₈B₀.₂O₁.₅ on AlGaAs₂", "family": "amorphous insulators on silicon, germanium and other cubic channels", "design": {"channel": "AlGaAs2", "host": "Al", "guest": "B", "share": 0.2, "nitrogen": 0}, "what": "one periodic stack of amorphous Al₀.₈B₀.₂O₁.₅ and AlGaAs₂(001), with two interfaces", "formula": "Al75Ga24As40B13O108", "method": "A stack is periodic, with two abrupt interfaces on AlGaAs₂(001), and has no native oxide, interlayer, hydrogen or fixed charge. Both of the channel's faces end in Al and Ga. The insulator has just enough extra anions to take the electrons of the faces' cut bonds. The channel is an unstrained, ordered cell of eight atoms, and not a random alloy. The insulator was melted and quenched between the faces by the learned potential PET-MAD, with every mass set to 25 u, under restraints that keep the channel whole, its back bonds free of anions, the anions apart and the film unpolarised. Then r²SCAN relaxed it for up to about eight steps at one k-point, with the channel's inner planes held, and lined up the two sides by the potentials at their atoms. The insulator's edges are medians over 6 cells of the glass alone, which PET-MAD quenched and r²SCAN relaxed. They are from PBE0 with 1/ε∞ of exact exchange, in one snapshot of PET-MAD's zero-point and 300 K vibrations. The channel's edges are HSE06's at r²SCAN's lattice, with the valence edge raised as spin–orbit coupling raises r²SCAN's. The code is our DFT code, but for the channel's lattice and spin–orbit shift and the glass's ε∞, which are VASP's.", "check_against_measurements": {"summary": "This method failed its check, against internal photoemission from one group on 12 channels and photoemission from seven groups on silicon. Between channels, a change in the insulator's conduction edge over the channel's valence edge was 0.68 eV off (root mean square), where 0.5 was allowed and predicting no change gives 0.70. A change of insulator was 0.69 eV off for electrons, against 0.64, and 0.87 for holes, against 0.92. Without silica, both were about twice as far off as predicting no change. Against internal photoemission, the conduction edges of insulators other than silica lay 0.5 eV too low on silicon, on average, and 0.5 eV too high on germanium. Barriers for holes were 0.7 eV too high on average, and Al₂O₃'s and HfO₂'s on silicon 0.9 to 2.3 eV too high. Nine of the alloy channels weren't compared, SiGe among them. The channel's gap, which the barrier for electrons subtracts, is unchecked, as are the density, the permittivity and the bonds.", "properties": {}}, "caveats": ["The potential feels no long-range field, and it sets where the ions near the interface end up, and so the interface's dipole. Melting eight pairs again in r²SCAN moved their mean barriers by up to 0.7 eV, and the standard errors leave that out.", "A stack has a gap if r²SCAN gives it over 0.3 eV at its one k-point. The others are averaged in, and the mean is unsound if they are the majority.", "By our own rule, a cell is partly crystallised if its cations' strongest Bragg peak is over half a perfect crystal's. Glassy ones have 0.15 to 0.4 of it, and some lie between.", "The hybrid's gaps of these glasses can miss those of real films by about 2 eV either way. Silica's is 9.9 eV against a measured 8.9 (Afanas'ev and Stesmans, 2000)."], "this_stack": {"electron_barrier_ev": 1.671, "hole_barrier_ev": 4.276, "r2scan_gap_at_one_k_point_ev": 2.067}, "mean_of_all_stacks": {"electron_barrier_ev": 1.812, "hole_barrier_ev": 4.135, "percent_with_a_gap": 100.0}, "partly_crystallised": false, "strongest_bragg_peak_of_the_cations": 0.134, "mean_atom_of_the_channel_faces": {"bonds_to_insulator_anions": 2.062, "bonds_to_insulator_cations": 0.312, "bonds_along_the_face": 0.0, "share_with_under_four_bonds": 0.062}, "largest_force_left_ev_angstrom": 0.108, "quench_ps": 14.1, "structure_from_learned_potential": {"lattice_angstrom": [[11.347, 0.0, 0.0], [0.0, 11.347, 0.0], [0.0, 0.0, 32.286]], "sites_fractional": [["Al", 0.0231, 0.0308, 0.4466], ["Ga", 0.2237, 0.2356, 0.4448], ["Al", 0.9892, 0.5144, 0.4422], ["Ga", 0.2964, 0.7835, 0.4296], ["Al", 0.4934, 0.0062, 0.4421], ["Ga", 0.7339, 0.2262, 0.4273], ["Al", 0.5213, 0.5214, 0.442], ["Ga", 0.7259, 0.7397, 0.4329], ["As", 0.1163, 0.3783, 0.3998], ["As", 0.3677, 0.1339, 0.3987], ["As", 0.1239, 0.8834, 0.4], ["As", 0.3852, 0.6211, 0.3931], ["As", 0.6273, 0.3847, 0.3947], ["As", 0.8864, 0.1157, 0.3938], ["As", 0.6159, 0.8821, 0.3935], ["As", 0.8761, 0.6344, 0.3939], ["Al", 0.0035, 0.2522, 0.3519], ["Ga", 0.2506, 0.0058, 0.3533], ["Al", 0.0036, 0.7584, 0.3522], ["Ga", 0.2476, 0.4962, 0.3535], ["Al", 0.4968, 0.254, 0.3533], ["Ga", 0.7505, 0.9954, 0.3512], ["Al", 0.5028, 0.7511, 0.3498], ["Ga", 0.754, 0.5036, 0.3509], ["As", 0.1246, 0.125, 0.3075], ["As", 0.3754, 0.375, 0.3075], ["As", 0.1246, 0.625, 0.3075], ["As", 0.3754, 0.875, 0.3075], ["As", 0.6246, 0.125, 0.3075], ["As", 0.8754, 0.375, 0.3075], ["As", 0.6246, 0.625, 0.3075], ["As", 0.8754, 0.875, 0.3075], ["Al", 0.0, 0.0, 0.2636], ["Ga", 0.25, 0.25, 0.2636], ["Al", 0.0, 0.5, 0.2636], ["Ga", 0.25, 0.75, 0.2636], ["Al", 0.5, 0.0, 0.2636], ["Ga", 0.75, 0.25, 0.2636], ["Al", 0.5, 0.5, 0.2636], ["Ga", 0.75, 0.75, 0.2636], ["As", 0.1246, 0.375, 0.2197], ["As", 0.3754, 0.125, 0.2197], ["As", 0.1246, 0.875, 0.2197], ["As", 0.3754, 0.625, 0.2197], ["As", 0.6246, 0.375, 0.2197], ["As", 0.8754, 0.125, 0.2197], ["As", 0.6246, 0.875, 0.2197], ["As", 0.8754, 0.625, 0.2197], ["Al", 0.0, 0.25, 0.1757], ["Ga", 0.25, 0.0, 0.1757], ["Al", 0.0, 0.75, 0.1757], ["Ga", 0.25, 0.5, 0.1757], ["Al", 0.5, 0.25, 0.1757], ["Ga", 0.75, 0.0, 0.1757], ["Al", 0.5, 0.75, 0.1757], ["Ga", 0.75, 0.5, 0.1757], ["As", 0.1246, 0.125, 0.1318], ["As", 0.3754, 0.375, 0.1318], ["As", 0.1246, 0.625, 0.1318], ["As", 0.3754, 0.875, 0.1318], ["As", 0.6246, 0.125, 0.1318], ["As", 0.8754, 0.375, 0.1318], ["As", 0.6246, 0.625, 0.1318], ["As", 0.8754, 0.875, 0.1318], ["Al", 0.0044, 0.9975, 0.0875], ["Ga", 0.2557, 0.2398, 0.0857], ["Al", 0.0105, 0.4945, 0.0872], ["Ga", 0.2578, 0.7419, 0.0866], ["Al", 0.496, 0.0033, 0.0881], ["Ga", 0.7562, 0.2455, 0.0885], ["Al", 0.5053, 0.5021, 0.0865], ["Ga", 0.7529, 0.7479, 0.0876], ["As", 0.13, 0.3666, 0.0388], ["As", 0.3949, 0.135, 0.041], ["As", 0.1324, 0.87, 0.046], ["As", 0.3979, 0.6349, 0.0369], ["As", 0.6335, 0.3722, 0.046], ["As", 0.8903, 0.1314, 0.0427], ["As", 0.6254, 0.8787, 0.0451], ["As", 0.8922, 0.6302, 0.046], ["Al", 0.9958, 0.2564, 0.988], ["Ga", 0.2831, 0.979, 0.0093], ["Al", 0.0048, 0.7592, 0.9983], ["Ga", 0.3087, 0.4547, 0.0094], ["Al", 0.5376, 0.2918, 0.9837], ["Ga", 0.7212, 0.0424, 0.0099], ["Al", 0.5161, 0.7908, 0.9873], ["Ga", 0.7887, 0.4766, 0.011], ["O", 0.5241, 0.0727, 0.9091], ["O", 0.1012, 0.5928, 0.4657], ["Al", 0.9995, 0.5651, 0.6001], ["O", 0.6184, 0.1166, 0.4443], ["Al", 0.6398, 0.3188, 0.5827], ["Al", 0.2537, 0.4574, 0.6344], ["Al", 0.9731, 0.9879, 0.8637], ["Al", 0.1594, 0.5853, 0.773], ["O", 0.0451, 0.491, 0.7797], ["O", 0.6272, 0.1973, 0.548], ["Al", 0.2587, 0.289, 0.5576], ["O", 0.176, 0.0391, 0.7083], ["O", 0.0287, 0.0922, 0.6409], ["O", 0.9577, 0.0021, 0.4961], ["Al", 0.8014, 0.2013, 0.8509], ["Al", 0.8941, 0.1606, 0.6264], ["O", 0.5095, 0.034, 0.499], ["O", 0.6976, 0.6814, 0.5558], ["B", 0.4937, 0.0812, 0.7093], ["O", 0.736, 0.505, 0.7683], ["O", 0.8179, 0.4578, 0.8944], ["Al", 0.3795, 0.9919, 0.9288], ["O", 0.5986, 0.0889, 0.6899], ["O", 0.3174, 0.82, 0.6384], ["O", 0.0119, 0.7022, 0.8918], ["Al", 0.7177, 0.5661, 0.9123], ["O", 0.659, 0.6975, 0.8142], ["Al", 0.7274, 0.5381, 0.5744], ["Al", 0.4381, 0.1755, 0.8795], ["O", 0.8852, 0.3184, 0.7366], ["O", 0.0769, 0.2442, 0.7786], ["Al", 0.4148, 0.289, 0.6519], ["B", 0.8617, 0.9288, 0.9465], ["Al", 0.173, 0.1056, 0.9247], ["O", 0.4655, 0.5244, 0.7956], ["O", 0.0655, 0.1896, 0.947], ["O", 0.7668, 0.2333, 0.4852], ["B", 0.4677, 0.954, 0.5271], ["B", 0.0605, 0.4988, 0.679], ["O", 0.3002, 0.2762, 0.4965], ["O", 0.9114, 0.1156, 0.5713], ["O", 0.6852, 0.1185, 0.8348], ["B", 0.5525, 0.3917, 0.8953], ["B", 0.3579, 0.5593, 0.7859], ["O", 0.1499, 0.1657, 0.5591], ["O", 0.5017, 0.8336, 0.5221], ["O", 0.5884, 0.5095, 0.8808], ["Al", 0.8326, 0.1579, 0.7293], ["O", 0.3019, 0.5455, 0.7475], ["O", 0.7554, 0.8419, 0.6266], ["O", 0.097, 0.6646, 0.9727], ["Al", 0.7476, 0.1071, 0.5689], ["Al", 0.6677, 0.1037, 0.9271], ["O", 0.324, 0.9025, 0.8861], ["Al", 0.786, 0.638, 0.7859], ["O", 0.1292, 0.9937, 0.8799], ["O", 0.4993, 0.0938, 0.7534], ["O", 0.5519, 0.879, 0.6357], ["Al", 0.5493, 0.5936, 0.8329], ["O", 0.9774, 0.1003, 0.7259], ["Al", 0.6452, 0.125, 0.4987], ["O", 0.875, 0.4535, 0.4685], ["O", 0.7539, 0.9903, 0.9535], ["O", 0.2274, 0.992, 0.9562], ["O", 0.9498, 0.1358, 0.8468], ["O", 0.7055, 0.2156, 0.7579], ["O", 0.4229, 0.9052, 0.9728], ["O", 0.5553, 0.9425, 0.802], ["O", 0.996, 0.8608, 0.693], ["O", 0.5547, 0.2637, 0.6288], ["O", 0.6286, 0.8663, 0.8836], ["O", 0.0801, 0.7575, 0.5102], ["B", 0.6592, 0.7832, 0.9104], ["O", 0.4557, 0.6929, 0.695], ["Al", 0.9932, 0.7294, 0.7194], ["Al", 0.0279, 0.3667, 0.7483], ["B", 0.3882, 0.3598, 0.5012], ["O", 0.2737, 0.6104, 0.8129], ["O", 0.4043, 0.3742, 0.5442], ["Al", 0.6142, 0.7196, 0.5109], ["Al", 0.5766, 0.8259, 0.8345], ["O", 0.6046, 0.3502, 0.9318], ["O", 0.1043, 0.1442, 0.4718], ["Al", 0.8413, 0.9061, 0.5134], ["O", 0.7346, 0.0127, 0.5258], ["Al", 0.0657, 0.8051, 0.5604], ["O", 0.6843, 0.0329, 0.6132], ["Al", 0.177, 0.8522, 0.7847], ["Al", 0.7749, 0.3543, 0.9336], ["O", 0.263, 0.6519, 0.9015], ["O", 0.4825, 0.3228, 0.873], ["O", 0.1887, 0.8216, 0.8411], ["Al", 0.3082, 0.7146, 0.8562], ["Al", 0.8971, 0.9044, 0.7782], ["Al", 0.3032, 0.0525, 0.6792], ["O", 0.631, 0.1611, 0.9781], ["B", 0.6604, 0.9138, 0.6264], ["B", 0.2143, 0.9101, 0.8699], ["O", 0.3247, 0.5513, 0.5955], ["O", 0.9037, 0.8573, 0.9763], ["O", 0.3238, 0.8784, 0.7791], ["Al", 0.0334, 0.0052, 0.688], ["O", 0.6119, 0.6367, 0.4628], ["O", 0.974, 0.4909, 0.5538], ["O", 0.91, 0.9463, 0.9094], ["Al", 0.6504, 0.0768, 0.7834], ["Al", 0.0632, 0.2522, 0.8339], ["O", 0.4628, 0.719, 0.8477], ["Al", 0.8377, 0.3578, 0.5064], ["O", 0.029, 0.3801, 0.8587], ["O", 0.8172, 0.3382, 0.8231], ["O", 0.2532, 0.098, 0.7825], ["Al", 0.4469, 0.8285, 0.671], ["O", 0.9023, 0.8701, 0.8339], ["Al", 0.8911, 0.7338, 0.8641], ["Al", 0.3004, 0.9124, 0.593], ["Al", 0.1354, 0.0712, 0.6016], ["Al", 0.4502, 0.5128, 0.5668], ["B", 0.1447, 0.6826, 0.4875], ["Al", 0.2526, 0.688, 0.615], ["O", 0.3216, 0.1405, 0.9138], ["O", 0.1031, 0.4115, 0.7034], ["O", 0.7919, 0.0111, 0.7631], ["O", 0.4769, 0.6218, 0.5296], ["O", 0.7701, 0.212, 0.9061], ["O", 0.8727, 0.7513, 0.7582], ["O", 0.4202, 0.9661, 0.6986], ["Al", 0.3625, 0.5749, 0.6957], ["Al", 0.0219, 0.1445, 0.5243], ["Al", 0.8052, 0.7512, 0.5892], ["O", 0.603, 0.7437, 0.945], ["O", 0.2929, 0.3086, 0.6138], ["O", 0.8462, 0.605, 0.6053], ["O", 0.872, 0.3467, 0.9768], ["Al", 0.4114, 0.002, 0.7858], ["O", 0.4031, 0.3637, 0.9788], ["O", 0.379, 0.4314, 0.6715], ["O", 0.2686, 0.7055, 0.4838], ["O", 0.7246, 0.513, 0.9612], ["O", 0.4465, 0.4199, 0.4726], ["O", 0.0007, 0.5975, 0.691], ["O", 0.9811, 0.3021, 0.5241], ["O", 0.396, 0.1744, 0.6885], ["O", 0.1577, 0.4012, 0.5502], ["O", 0.3942, 0.9828, 0.5575], ["B", 0.277, 0.1442, 0.8206], ["O", 0.873, 0.607, 0.8313], ["Al", 0.1262, 0.6621, 0.9215], ["O", 0.8125, 0.1518, 0.6736], ["O", 0.2043, 0.2013, 0.8465], ["O", 0.3917, 0.1109, 0.832], ["Al", 0.7672, 0.356, 0.7702], ["O", 0.2398, 0.6016, 0.6628], ["O", 0.0911, 0.6913, 0.5981], ["Al", 0.1106, 0.0985, 0.757], ["O", 0.7494, 0.4056, 0.5484], ["O", 0.5877, 0.4746, 0.5906], ["O", 0.056, 0.9553, 0.7811], ["Al", 0.3727, 0.7367, 0.5232], ["O", 0.9054, 0.8296, 0.5576], ["O", 0.1164, 0.7276, 0.7574], ["O", 0.759, 0.7109, 0.8984], ["O", 0.3919, 0.8911, 0.4517], ["B", 0.0426, 0.399, 0.5424], ["Al", 0.6642, 0.1582, 0.6495], ["O", 0.0782, 0.4724, 0.6354], ["O", 0.2888, 0.7687, 0.5661], ["O", 0.1371, 0.9305, 0.5797], ["O", 0.7483, 0.8023, 0.4874], ["O", 0.2707, 0.0465, 0.6263], ["Al", 0.9028, 0.4555, 0.8475], ["O", 0.7639, 0.2388, 0.608]]}, "structure_after_r2scan": {"lattice_angstrom": [[11.347, 0.0, 0.0], [0.0, 11.347, 0.0], [0.0, 0.0, 32.286]], "sites_fractional": [["Al", 0.0151, 0.0245, 0.4463], ["Ga", 0.2147, 0.2294, 0.4444], ["Al", 0.9819, 0.5072, 0.4421], ["Ga", 0.2897, 0.7797, 0.4295], ["Al", 0.4871, 0.0014, 0.4418], ["Ga", 0.7265, 0.2218, 0.4281], ["Al", 0.5128, 0.5134, 0.4418], ["Ga", 0.719, 0.7319, 0.4333], ["As", 0.1125, 0.3748, 0.4], ["As", 0.3613, 0.1315, 0.3989], ["As", 0.1191, 0.8796, 0.4001], ["As", 0.3795, 0.6179, 0.3934], ["As", 0.6237, 0.381, 0.395], ["As", 0.8801, 0.114, 0.3943], ["As", 0.6138, 0.8775, 0.394], ["As", 0.8714, 0.631, 0.3947], ["Al", 0.0001, 0.2492, 0.3521], ["Ga", 0.2473, 0.0024, 0.3531], ["Al", 0.9998, 0.7544, 0.3523], ["Ga", 0.2443, 0.4933, 0.3532], ["Al", 0.4933, 0.2509, 0.3534], ["Ga", 0.7476, 0.9928, 0.3511], ["Al", 0.4994, 0.7475, 0.3501], ["Ga", 0.751, 0.5007, 0.3509], ["As", 0.1246, 0.125, 0.3075], ["As", 0.3754, 0.375, 0.3075], ["As", 0.1246, 0.625, 0.3075], ["As", 0.3754, 0.875, 0.3075], ["As", 0.6246, 0.125, 0.3075], ["As", 0.8754, 0.375, 0.3075], ["As", 0.6246, 0.625, 0.3075], ["As", 0.8754, 0.875, 0.3075], ["Al", 0.0, 0.0, 0.2636], ["Ga", 0.25, 0.25, 0.2636], ["Al", 0.0, 0.5, 0.2636], ["Ga", 0.25, 0.75, 0.2636], ["Al", 0.5, 0.0, 0.2636], ["Ga", 0.75, 0.25, 0.2636], ["Al", 0.5, 0.5, 0.2636], ["Ga", 0.75, 0.75, 0.2636], ["As", 0.1246, 0.375, 0.2197], ["As", 0.3754, 0.125, 0.2197], ["As", 0.1246, 0.875, 0.2197], ["As", 0.3754, 0.625, 0.2197], ["As", 0.6246, 0.375, 0.2197], ["As", 0.8754, 0.125, 0.2197], ["As", 0.6246, 0.875, 0.2197], ["As", 0.8754, 0.625, 0.2197], ["Al", 0.0, 0.25, 0.1757], ["Ga", 0.25, 0.0, 0.1757], ["Al", 0.0, 0.75, 0.1757], ["Ga", 0.25, 0.5, 0.1757], ["Al", 0.5, 0.25, 0.1757], ["Ga", 0.75, 0.0, 0.1757], ["Al", 0.5, 0.75, 0.1757], ["Ga", 0.75, 0.5, 0.1757], ["As", 0.1246, 0.125, 0.1318], ["As", 0.3754, 0.375, 0.1318], ["As", 0.1246, 0.625, 0.1318], ["As", 0.3754, 0.875, 0.1318], ["As", 0.6246, 0.125, 0.1318], ["As", 0.8754, 0.375, 0.1318], ["As", 0.6246, 0.625, 0.1318], ["As", 0.8754, 0.875, 0.1318], ["Al", 0.002, 0.999, 0.0878], ["Ga", 0.2524, 0.2424, 0.0858], ["Al", 0.0072, 0.4966, 0.0869], ["Ga", 0.2555, 0.743, 0.0873], ["Al", 0.4945, 0.0036, 0.0878], ["Ga", 0.7541, 0.2465, 0.0891], ["Al", 0.5021, 0.5044, 0.0865], ["Ga", 0.7507, 0.7488, 0.0882], ["As", 0.1214, 0.365, 0.0386], ["As", 0.3889, 0.1345, 0.0405], ["As", 0.1255, 0.8675, 0.0465], ["As", 0.3904, 0.6353, 0.0366], ["As", 0.626, 0.3693, 0.0469], ["As", 0.883, 0.1294, 0.0426], ["As", 0.6197, 0.8745, 0.0448], ["As", 0.8844, 0.6292, 0.0455], ["Al", 0.983, 0.254, 0.9886], ["Ga", 0.2755, 0.9763, 0.0101], ["Al", 0.9946, 0.7605, 0.9989], ["Ga", 0.2976, 0.4564, 0.0097], ["Al", 0.5228, 0.2855, 0.9864], ["Ga", 0.7122, 0.0406, 0.0108], ["Al", 0.5047, 0.7873, 0.9881], ["Ga", 0.7788, 0.4746, 0.0116], ["O", 0.5084, 0.071, 0.9101], ["O", 0.0952, 0.5838, 0.4657], ["Al", 0.9878, 0.556, 0.5999], ["O", 0.6096, 0.1124, 0.4448], ["Al", 0.6281, 0.3092, 0.5833], ["Al", 0.241, 0.4459, 0.6345], ["Al", 0.9565, 0.9809, 0.8637], ["Al", 0.1429, 0.5769, 0.7733], ["O", 0.0307, 0.4805, 0.7787], ["O", 0.6152, 0.1882, 0.5487], ["Al", 0.2486, 0.2773, 0.5573], ["O", 0.1603, 0.0289, 0.7086], ["O", 0.0146, 0.0791, 0.641], ["O", 0.9491, 0.9949, 0.4961], ["Al", 0.7841, 0.1945, 0.8514], ["Al", 0.8805, 0.1491, 0.627], ["O", 0.5018, 0.0247, 0.4993], ["O", 0.6868, 0.6709, 0.5558], ["B", 0.4771, 0.0718, 0.7091], ["O", 0.7198, 0.4963, 0.7669], ["O", 0.7976, 0.4535, 0.8949], ["Al", 0.3644, 0.9888, 0.9297], ["O", 0.5824, 0.0769, 0.6896], ["O", 0.3024, 0.8093, 0.6388], ["O", 0.9955, 0.6928, 0.8908], ["Al", 0.6989, 0.5623, 0.914], ["O", 0.641, 0.6895, 0.8145], ["Al", 0.7154, 0.5286, 0.5753], ["Al", 0.4216, 0.1722, 0.8801], ["O", 0.8687, 0.3071, 0.7372], ["O", 0.0602, 0.2335, 0.7785], ["Al", 0.4014, 0.2776, 0.6522], ["B", 0.8478, 0.9264, 0.947], ["Al", 0.1572, 0.1002, 0.9259], ["O", 0.448, 0.517, 0.7971], ["O", 0.05, 0.1853, 0.9474], ["O", 0.7566, 0.2274, 0.4862], ["B", 0.4572, 0.9437, 0.5265], ["B", 0.0458, 0.4872, 0.6788], ["O", 0.2909, 0.2679, 0.4965], ["O", 0.8998, 0.107, 0.5721], ["O", 0.6686, 0.1124, 0.8344], ["B", 0.5348, 0.3868, 0.8968], ["B", 0.3409, 0.5517, 0.7867], ["O", 0.1392, 0.1546, 0.5592], ["O", 0.4919, 0.8232, 0.5218], ["O", 0.5698, 0.5055, 0.8824], ["Al", 0.816, 0.1472, 0.7297], ["O", 0.2859, 0.5368, 0.7481], ["O", 0.7389, 0.8312, 0.6255], ["O", 0.0832, 0.6652, 0.9723], ["Al", 0.7356, 0.0981, 0.5693], ["Al", 0.6524, 0.1012, 0.9285], ["O", 0.3077, 0.8985, 0.8868], ["Al", 0.767, 0.6293, 0.7856], ["O", 0.1126, 0.9892, 0.8804], ["O", 0.4825, 0.0851, 0.7531], ["O", 0.5358, 0.8689, 0.6359], ["Al", 0.5315, 0.587, 0.8343], ["O", 0.961, 0.0891, 0.7262], ["Al", 0.6359, 0.1179, 0.4991], ["O", 0.8685, 0.4454, 0.4688], ["O", 0.7405, 0.9877, 0.9539], ["O", 0.215, 0.9887, 0.9574], ["O", 0.9329, 0.129, 0.8466], ["O", 0.6874, 0.2069, 0.7572], ["O", 0.4122, 0.9028, 0.9734], ["O", 0.537, 0.9356, 0.802], ["O", 0.9798, 0.8498, 0.6934], ["O", 0.542, 0.2541, 0.6296], ["O", 0.6122, 0.86, 0.8831], ["O", 0.0704, 0.7493, 0.5098], ["B", 0.6442, 0.778, 0.9103], ["O", 0.4411, 0.6813, 0.695], ["Al", 0.976, 0.7184, 0.7198], ["Al", 0.0114, 0.3558, 0.7482], ["B", 0.3794, 0.3511, 0.5012], ["O", 0.2562, 0.6043, 0.8132], ["O", 0.3949, 0.3649, 0.5444], ["Al", 0.6053, 0.7107, 0.5107], ["Al", 0.5592, 0.819, 0.8345], ["O", 0.5877, 0.3437, 0.9326], ["O", 0.0956, 0.1377, 0.4716], ["Al", 0.8324, 0.8989, 0.5134], ["O", 0.7258, 0.0053, 0.5259], ["Al", 0.054, 0.7947, 0.56], ["O", 0.6688, 0.0227, 0.613], ["Al", 0.1596, 0.8434, 0.7854], ["Al", 0.7578, 0.3505, 0.9349], ["O", 0.2455, 0.644, 0.901], ["O", 0.464, 0.32, 0.8739], ["O", 0.1725, 0.8167, 0.8418], ["Al", 0.2912, 0.7092, 0.8565], ["Al", 0.8801, 0.8953, 0.7782], ["Al", 0.2875, 0.0398, 0.6793], ["O", 0.6207, 0.1587, 0.9794], ["B", 0.6442, 0.9035, 0.626], ["B", 0.1982, 0.906, 0.8707], ["O", 0.3144, 0.5402, 0.5964], ["O", 0.8932, 0.8589, 0.9772], ["O", 0.3065, 0.8696, 0.7794], ["Al", 0.0177, 0.9942, 0.6884], ["O", 0.6039, 0.6288, 0.4626], ["O", 0.9645, 0.4811, 0.5537], ["O", 0.8933, 0.9395, 0.909], ["Al", 0.6329, 0.069, 0.7834], ["Al", 0.0463, 0.2451, 0.8338], ["O", 0.4451, 0.7133, 0.848], ["Al", 0.8288, 0.3513, 0.5071], ["O", 0.0083, 0.3725, 0.8579], ["O", 0.7962, 0.3314, 0.8232], ["O", 0.2377, 0.0887, 0.7829], ["Al", 0.4315, 0.8176, 0.6714], ["O", 0.8857, 0.8619, 0.8338], ["Al", 0.8739, 0.7256, 0.8638], ["Al", 0.2886, 0.9012, 0.5927], ["Al", 0.1215, 0.0594, 0.6014], ["Al", 0.4395, 0.5029, 0.5673], ["B", 0.1366, 0.6753, 0.4871], ["Al", 0.241, 0.6768, 0.6152], ["O", 0.3042, 0.1359, 0.9131], ["O", 0.0849, 0.3965, 0.7025], ["O", 0.7743, 0.002, 0.7632], ["O", 0.4671, 0.6112, 0.53], ["O", 0.7541, 0.208, 0.9064], ["O", 0.855, 0.7425, 0.7582], ["O", 0.4037, 0.9542, 0.6991], ["Al", 0.3485, 0.5628, 0.6962], ["Al", 0.0123, 0.1356, 0.5239], ["Al", 0.7938, 0.7414, 0.5889], ["O", 0.5892, 0.7386, 0.945], ["O", 0.2816, 0.2978, 0.6138], ["O", 0.835, 0.5957, 0.6057], ["O", 0.8595, 0.3444, 0.9769], ["Al", 0.3931, 0.9946, 0.7856], ["O", 0.392, 0.363, 0.9804], ["O", 0.3643, 0.4187, 0.6726], ["O", 0.26, 0.7007, 0.4836], ["O", 0.7082, 0.5073, 0.9623], ["O", 0.4379, 0.411, 0.4726], ["O", 0.9871, 0.5861, 0.6915], ["O", 0.9709, 0.2922, 0.5247], ["O", 0.3807, 0.1621, 0.6886], ["O", 0.1481, 0.39, 0.5508], ["O", 0.3817, 0.9714, 0.5567], ["B", 0.2625, 0.1396, 0.8204], ["O", 0.8546, 0.5987, 0.8308], ["Al", 0.1096, 0.6581, 0.9213], ["O", 0.7976, 0.1389, 0.6739], ["O", 0.1898, 0.1996, 0.8452], ["O", 0.3774, 0.1086, 0.8317], ["Al", 0.7494, 0.347, 0.7699], ["O", 0.2266, 0.5898, 0.663], ["O", 0.0804, 0.6811, 0.5977], ["Al", 0.0941, 0.0883, 0.7573], ["O", 0.7388, 0.3965, 0.5493], ["O", 0.5763, 0.4647, 0.5914], ["O", 0.0391, 0.9462, 0.7814], ["Al", 0.3634, 0.7261, 0.5235], ["O", 0.8946, 0.8207, 0.5578], ["O", 0.0989, 0.7189, 0.758], ["O", 0.7434, 0.7051, 0.8982], ["O", 0.3854, 0.8873, 0.4513], ["B", 0.0329, 0.3885, 0.5429], ["Al", 0.65, 0.1468, 0.6497], ["O", 0.0651, 0.4626, 0.6352], ["O", 0.2801, 0.7566, 0.5667], ["O", 0.1258, 0.9193, 0.5792], ["O", 0.7394, 0.7945, 0.488], ["O", 0.2568, 0.0345, 0.6263], ["Al", 0.8815, 0.4483, 0.8483], ["O", 0.7511, 0.2284, 0.6089]]}, "definitions": "The barrier for holes is the channel's valence edge less the insulator's, and that for electrons is the insulator's conduction edge less the channel's. By our own rule, the glass's valence edge passes over one filled level for every 20 anions, which in oxides usually puts it 0.2 to 0.7 eV under the highest, and with nitrogen can put it further. Its conduction edge passes over up to as many empty levels that are spread over fewer than ten atoms.", "run_times": ["r²SCAN and HSE06 on the channel's crystal in our DFT code (8 atoms): 41 s on 16 vCPUs (AMD EPYC).", "melt, quench and vibrations of the glass with PET-MAD, 6 runs (125 atoms): 2,218 to 2,417 s each on 4 vCPUs (AMD EPYC).", "r²SCAN relaxation of the glass in our DFT code, 6 runs (125 atoms): 104 to 280 s each on 16 vCPUs (AMD EPYC).", "levels of the glass in our DFT code, once with HSE06 and twice with dielectric-dependent PBE0, 6 runs (125 atoms): 142 to 406 s each on 16 vCPUs (AMD EPYC, Intel Xeon).", "melt and quench of the insulator on the channel with PET-MAD, 10 runs (260 atoms): 678 to 2,804 s each on 16 vCPUs (AMD EPYC, Intel Xeon).", "r²SCAN relaxation of the stack in our DFT code, 10 runs (260 atoms): 197 to 382 s each on 16 vCPUs (AMD EPYC, Intel Xeon)."]}